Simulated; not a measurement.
{"material": "YPt₃ on InAlP₂(001)", "family": "metallic compounds on III–V and II–VI semiconductors", "design": {"semiconductor": "InAlP2", "face": "(001)", "contact": "YPt3"}, "name": "YPt₃ on InAlP₂(001)", "semiconductor": "InAlP2", "semiconductor_face": "(001)", "contact": "YPt3", "contact_structure": "relaxed from COD 1537937", "contact_space_group": "Pm-3m", "spin": "none, so any magnetic order is left out", "terminating_element": null, "segregated_element": null, "method": "Periodic cells of alternating semiconductor and contact, each with two interfaces and its own orientation of the contact, which takes the strain. The learned potential PET-MAD chose each cell's endings and arrangement. Our DFT code then relaxed all but the semiconductor's middle in r²SCAN (PAW, 480 eV). A barrier joins r²SCAN's Fermi level to the bulk's HSE06 band edges through the electrostatic potential in that middle, with spin–orbit coupling in the valence edge. It and the interface energy are means of the cell's two interfaces. The interface energy is against the bulk semiconductor and the strained contact, whose strain energy is the learned potential's, at the chemical potentials given, which are in the middle of any range that is left free, and against the pure element for any added atoms. That with no reservoir has each cell at the potentials that favour it least, of those that the two crystals allow with the difference between the two mixed elements held as given. A relaxation has settled once its forces are under 0.12 eV/Å and the next step promises under 0.03 eV, or once they are under 0.35 eV/Å and two steps have gained under 0.03 eV.", "check_against_measurements": {"summary": "This method failed its comparison with measurements on such contacts. Against 47 published barriers of cleanly laid contacts on III–V crystals, nearly all pure metals and two on an antimony-covered face, it was 0.30 eV off (root mean square), and 0.19 eV too low on average. The difference between two contacts on one crystal was 0.22 eV off, which is worse than the 0.17 eV of predicting none, though the difference between two semiconductors under one metal did beat that. These compounds, the ordered alloys and interface energies are unchecked. So these values are this method's, and aren't known to be a real contact's.", "properties": {}}, "notes": ["every interface is clean and at 0 K; the search lets the outer 3 to 4 Å of each crystal mix, which for a reactive metal can take up most or all of the contact, as that may be only 11 Å thick", "the search is short and can miss the lowest arrangement, and the barriers have no image lowering or band bending", "the k-mesh is shifted to leave out the zone's centre, so states at a band's very edge aren't sampled; a negative barrier means that the Fermi level lies in the band, and its size is rough", "VASP supplied the band edges' small steps from the k-mesh to the true extrema, and the spin–orbit shift", "the two mixed elements' chemical potentials differ as the energies of formation of InP and AlP do, or as nearly as the contact allows", "InAlP₂ is an ordered crystal, which stands for the alloy with equal parts"], "caution": "Some of these results are doubtful; see the notes after them.", "electron_barrier_eV": 0.94, "hole_barrier_eV": 1.29, "hse06_band_gap_eV": 2.23, "interface_energy_J_per_m2": 0.07, "interface_energy_with_no_reservoir_J_per_m2": 0.87, "values_are": "means over the cells", "cells_without_a_result": 0, "barrier_standard_error_eV": 0.11, "barrier_standard_error_is": "from the difference between a cell's two interfaces", "chemical_potentials_against_the_elements_eV": {"In": -0.36, "Al": -1.1, "P": -0.36, "Y": -2.14, "Pt": -0.71}, "cells": [{"contact_face": "(100)", "contact_strains_percent": [-2.1, -2.1], "area_angstrom2": 64.4, "formula": "Al17In16P37Pt38Y16", "electron_barrier_eV": 1.05, "hole_barrier_eV": 1.19, "interface_energy_J_per_m2": -0.03, "rough_electron_barriers_at_the_semiconductors_upper_and_lower_faces_from_the_field_in_its_middle_eV": [1.2, 0.89], "k_mesh": [4, 4, 1], "largest_force_eV_per_angstrom": 0.048, "relaxation_settled": true, "thickest_mixed_layer_angstrom": 1.4, "contact_atoms": 54, "contact_atoms_over_3.6_angstrom_from_the_semiconductors": 30, "structure_from_the_learned_potential": {"lattice_angstrom": [[8.024, 0.0, 0.0], [0.0, 8.024, 0.0], [3.745, 0.009, 39.613]], "species": ["Pt", "Pt", "Pt", "Pt", "Pt", "Pt", "Pt", "Pt", "P", "Al", "Pt", "Pt", "Y", "Y", "Y", "Y", "P", "P", "P", "P", "In", "In", "In", "In", "P", "P", "P", "P", "Al", "Al", "Al", "Al", "P", "P", "P", "P", "In", "In", "In", "In", "P", "P", "P", "P", "Al", "Al", "Al", "Al", "P", "P", "P", "P", "In", "In", "In", "In", "P", "P", "P", "P", "Al", "Al", "Al", "Al", "P", "P", "P", "P", "In", "In", "In", "In", "P", "P", "P", "P", "Al", "Al", "Al", "Al", "P", "P", "P", "P", "Y", "Y", "Y", "Y", "Pt", "Pt", "Pt", "Pt", "Pt", "Pt", "Pt", "Pt", "Pt", "Pt", "Pt", "Pt", "Pt", "Pt", "Pt", "Pt", "Y", "Y", "Y", "Y", "Pt", "Pt", "Pt", "Pt", "Pt", "Pt", "Pt", "Pt", "Pt", "Pt", "Pt", "Pt", "Y", "Y", "Y", "Y"], "cartesian_positions_angstrom": [[4.018, 3.983, -15.544], [1.956, 1.911, -15.536], [7.913, 3.983, -15.538], [1.957, 6.05, -15.522], [5.97, 2.021, -15.462], [-0.002, 7.995, -15.466], [3.916, 7.996, -15.455], [5.97, 5.95, -15.459], [1.955, 3.975, -14.515], [5.975, 7.999, -14.203], [5.938, 3.983, -13.59], [1.931, 7.998, -13.563], [0.03, 5.901, -13.053], [0.032, 2.072, -13.045], [3.89, 5.928, -13.047], [3.886, 2.05, -13.044], [6.048, 8.023, -11.785], [2.024, 4.027, -11.619], [6.151, 4.009, -11.36], [2.166, 0.007, -11.319], [6.008, 6.075, -9.89], [6.005, 1.957, -9.879], [2.005, 2.108, -9.838], [2.003, 5.938, -9.828], [8.008, 1.997, -8.3], [4.027, 6.034, -8.292], [8.003, 6.039, -8.299], [4.021, 2.003, -8.29], [8.003, 4.018, -7.004], [4.042, 4.02, -6.994], [4.011, 8.029, -6.983], [0.011, 0.007, -6.985], [6.024, 0.001, -5.704], [6.025, 4.012, -5.688], [2.011, -0.0, -5.696], [2.009, 4.012, -5.729], [6.018, 6.018, -4.14], [6.018, 2.006, -4.14], [2.006, 6.018, -4.14], [2.006, 2.006, -4.14], [0.0, 6.018, -2.588], [0.0, 2.006, -2.588], [4.012, 6.018, -2.588], [4.012, 2.006, -2.588], [0.0, 0.0, -1.294], [8.024, 4.012, -1.294], [4.012, 8.024, -1.294], [4.012, 4.012, -1.294], [6.018, 0.0, 0.0], [6.018, 4.012, 0.0], [2.006, 0.0, 0.0], [2.006, 4.012, 0.0], [6.018, 6.018, 1.552], [6.018, 2.006, 1.552], [2.006, 6.018, 1.552], [2.006, 2.006, 1.552], [0.0, 6.018, 3.104], [0.0, 2.006, 3.104], [4.012, 6.018, 3.104], [4.012, 2.006, 3.104], [0.0, 0.0, 4.398], [8.024, 4.012, 4.398], [4.012, 8.024, 4.398], [4.012, 4.012, 4.398], [6.018, -0.006, 5.692], [6.018, 4.005, 5.692], [2.006, -0.006, 5.692], [2.006, 4.005, 5.692], [2.002, 2.0, 7.252], [2.002, 6.011, 7.252], [6.014, 6.011, 7.252], [6.014, 2.0, 7.252], [4.007, 6.004, 8.809], [8.019, 6.004, 8.809], [8.019, 1.992, 8.809], [4.007, 1.992, 8.809], [0.037, 3.998, 10.132], [4.048, 3.998, 10.132], [0.037, 8.01, 10.132], [4.048, 8.01, 10.133], [6.04, -0.01, 11.477], [6.04, 4.001, 11.477], [2.028, 8.012, 11.478], [2.028, 4.001, 11.477], [7.686, 1.985, 13.197], [7.687, 5.996, 13.198], [3.675, 1.984, 13.202], [3.674, 5.997, 13.202], [5.68, 8.004, 13.737], [5.68, 3.992, 13.736], [1.667, 8.004, 13.738], [1.667, 3.992, 13.737], [3.704, 8.003, 15.616], [5.703, 1.985, 15.615], [5.703, 5.998, 15.615], [1.691, 5.996, 15.616], [7.715, 3.991, 15.616], [3.703, 3.991, 15.616], [1.691, 1.986, 15.616], [7.714, 8.003, 15.617], [5.713, 3.993, 17.742], [5.713, 8.005, 17.747], [1.701, 3.993, 17.747], [1.702, 8.005, 17.739], [3.705, 1.987, 17.732], [3.705, 5.996, 17.731], [7.713, 1.987, 17.732], [7.713, 5.995, 17.732], [3.703, 3.992, 19.842], [3.697, 8.003, 19.831], [7.714, 3.992, 19.843], [7.72, 8.003, 19.83], [5.708, 1.985, 19.84], [5.708, 5.997, 19.841], [1.696, 1.981, 19.83], [1.696, 6.002, 19.831], [5.71, 3.993, 21.905], [5.707, 8.002, 21.91], [1.693, 3.993, 21.911], [1.698, 8.005, 21.969], [3.687, 1.972, 21.92], [3.687, 6.01, 21.923], [7.727, 1.968, 21.922], [7.727, 6.015, 21.924]]}, "structure_relaxed_in_r2scan": {"lattice_angstrom": [[8.024, 0.0, 0.0], [0.0, 8.024, 0.0], [3.763, 0.003, 39.604]], "species": ["Pt", "Pt", "Pt", "Pt", "Pt", "Pt", "Pt", "Pt", "P", "Al", "Pt", "Pt", "Y", "Y", "Y", "Y", "P", "P", "P", "P", "In", "In", "In", "In", "P", "P", "P", "P", "Al", "Al", "Al", "Al", "P", "P", "P", "P", "In", "In", "In", "In", "P", "P", "P", "P", "Al", "Al", "Al", "Al", "P", "P", "P", "P", "In", "In", "In", "In", "P", "P", "P", "P", "Al", "Al", "Al", "Al", "P", "P", "P", "P", "In", "In", "In", "In", "P", "P", "P", "P", "Al", "Al", "Al", "Al", "P", "P", "P", "P", "Y", "Y", "Y", "Y", "Pt", "Pt", "Pt", "Pt", "Pt", "Pt", "Pt", "Pt", "Pt", "Pt", "Pt", "Pt", "Pt", "Pt", "Pt", "Pt", "Y", "Y", "Y", "Y", "Pt", "Pt", "Pt", "Pt", "Pt", "Pt", "Pt", "Pt", "Pt", "Pt", "Pt", "Pt", "Y", "Y", "Y", "Y"], "cartesian_positions_angstrom": [[4.008, 3.989, -15.539], [1.959, 1.932, -15.524], [7.922, 3.989, -15.536], [1.959, 6.044, -15.519], [5.971, 2.032, -15.476], [0.008, 8.001, -15.49], [3.91, 8.001, -15.475], [5.971, 5.948, -15.476], [1.952, 3.986, -14.508], [5.98, 8.002, -14.211], [5.936, 3.99, -13.576], [1.93, 8.002, -13.559], [0.025, 5.92, -13.072], [0.023, 2.059, -13.071], [3.91, 5.949, -13.078], [3.911, 2.03, -13.074], [6.056, 8.016, -11.775], [2.039, 4.015, -11.619], [6.234, 4.006, -11.356], [2.206, 0.004, -11.314], [6.002, 6.076, -9.903], [6.002, 1.941, -9.9], [1.993, 2.103, -9.84], [1.997, 5.928, -9.836], [7.996, 1.991, -8.304], [4.023, 6.025, -8.301], [7.995, 6.032, -8.306], [4.02, 1.998, -8.303], [7.997, 4.012, -7.008], [4.037, 4.011, -7.0], [4.005, 8.024, -6.991], [0.007, -0.0, -6.988], [6.017, 0.001, -5.697], [6.018, 4.012, -5.683], [2.006, -0.0, -5.69], [2.003, 4.012, -5.721], [6.018, 6.018, -4.14], [6.018, 2.006, -4.14], [2.006, 6.018, -4.14], [2.006, 2.006, -4.14], [0.0, 6.018, -2.588], [0.0, 2.006, -2.588], [4.012, 6.018, -2.588], [4.012, 2.006, -2.588], [0.0, 0.0, -1.294], [8.024, 4.012, -1.294], [4.012, 8.024, -1.294], [4.012, 4.012, -1.294], [6.018, 0.0, 0.0], [6.018, 4.012, 0.0], [2.006, 0.0, 0.0], [2.006, 4.012, 0.0], [6.018, 6.018, 1.552], [6.018, 2.006, 1.552], [2.006, 6.018, 1.552], [2.006, 2.006, 1.552], [0.0, 6.018, 3.104], [0.0, 2.006, 3.104], [4.012, 6.018, 3.104], [4.012, 2.006, 3.104], [0.0, 0.0, 4.398], [8.024, 4.012, 4.398], [4.012, 8.024, 4.398], [4.012, 4.012, 4.398], [6.014, -0.002, 5.695], [6.014, 4.009, 5.696], [2.002, -0.002, 5.696], [2.002, 4.009, 5.695], [1.98, 2.004, 7.252], [1.98, 6.014, 7.253], [5.992, 6.015, 7.253], [5.992, 2.002, 7.253], [3.983, 6.013, 8.807], [7.995, 6.013, 8.808], [7.995, 2.001, 8.807], [3.982, 2.001, 8.807], [-0.009, 4.006, 10.132], [4.006, 4.006, 10.132], [-0.007, 8.018, 10.132], [4.004, 8.018, 10.132], [5.993, -0.005, 11.477], [5.991, 4.004, 11.489], [1.98, 8.016, 11.49], [1.982, 4.005, 11.478], [7.726, 1.987, 13.341], [7.726, 5.998, 13.341], [3.715, 1.986, 13.341], [3.715, 5.999, 13.341], [5.718, 8.003, 13.721], [5.714, 3.992, 13.736], [1.703, 8.004, 13.737], [1.705, 3.992, 13.722], [3.731, 8.004, 15.639], [5.734, 1.983, 15.626], [5.734, 6.001, 15.626], [1.723, 5.994, 15.624], [7.741, 3.992, 15.642], [3.729, 3.992, 15.644], [1.723, 1.99, 15.624], [7.738, 8.004, 15.642], [5.736, 3.993, 17.763], [5.735, 8.004, 17.747], [1.724, 3.993, 17.746], [1.724, 8.004, 17.748], [3.727, 1.985, 17.74], [3.727, 6.0, 17.74], [7.741, 1.986, 17.739], [7.741, 5.999, 17.739], [3.711, 3.993, 19.835], [3.72, 8.004, 19.833], [7.746, 3.992, 19.836], [7.738, 8.004, 19.833], [5.729, 1.979, 19.826], [5.729, 6.006, 19.826], [1.716, 1.982, 19.828], [1.716, 6.003, 19.828], [5.724, 3.993, 21.902], [5.726, 8.004, 21.934], [1.712, 3.993, 21.941], [1.713, 8.004, 21.988], [3.707, 1.974, 21.9], [3.707, 6.011, 21.9], [7.742, 1.973, 21.902], [7.742, 6.012, 21.902]]}}, {"contact_face": "(100)", "contact_strains_percent": [-2.1, -2.1], "area_angstrom2": 80.5, "formula": "Al20In20P45Pt46Y17", "electron_barrier_eV": 0.84, "hole_barrier_eV": 1.39, "interface_energy_J_per_m2": 0.17, "rough_electron_barriers_at_the_semiconductors_upper_and_lower_faces_from_the_field_in_its_middle_eV": [0.7, 0.99], "k_mesh": [4, 4, 1], "largest_force_eV_per_angstrom": 0.059, "relaxation_settled": true, "thickest_mixed_layer_angstrom": 3.2, "contact_atoms": 63, "contact_atoms_over_3.6_angstrom_from_the_semiconductors": 30, "structure_from_the_learned_potential": {"lattice_angstrom": [[4.012, 8.024, 0.0], [-8.024, 4.012, 0.0], [-0.63, -2.838, 37.438]], "species": ["Pt", "Pt", "Pt", "Pt", "Pt", "Y", "Y", "Y", "Y", "Y", "P", "P", "P", "P", "Pt", "Pt", "In", "Pt", "Pt", "P", "Pt", "In", "In", "In", "In", "Y", "P", "P", "P", "P", "P", "Al", "Al", "Al", "Al", "Al", "P", "P", "P", "P", "P", "In", "In", "In", "In", "In", "P", "P", "P", "P", "P", "Al", "Al", "Al", "Al", "Al", "P", "P", "P", "P", "P", "In", "In", "In", "In", "In", "P", "P", "P", "P", "P", "Al", "Al", "Al", "Al", "Al", "P", "P", "P", "P", "P", "In", "In", "In", "In", "In", "P", "P", "P", "P", "P", "Al", "Y", "Al", "Al", "Pt", "Al", "Pt", "P", "Pt", "Pt", "Pt", "Pt", "Al", "P", "P", "P", "P", "Y", "Y", "Y", "Y", "Y", "Pt", "Pt", "Pt", "Pt", "Pt", "Pt", "Pt", "Pt", "Pt", "Pt", "Pt", "Pt", "Pt", "Pt", "Pt", "Pt", "Pt", "Pt", "Pt", "Pt", "Y", "Y", "Y", "Y", "Y", "Pt", "Pt", "Pt", "Pt", "Pt", "Pt", "Pt", "Pt", "Pt", "Pt"], "cartesian_positions_angstrom": [[-7.157, 3.94, -14.729], [-0.756, 8.738, -14.705], [-3.925, 6.356, -14.626], [1.724, 5.573, -14.654], [-1.501, 3.174, -14.625], [1.293, 2.716, -14.498], [-4.384, 3.522, -14.451], [2.095, 8.393, -14.442], [-1.047, 5.978, -14.324], [-3.547, 9.193, -14.271], [-0.077, 8.404, -12.501], [-6.914, 3.718, -12.492], [-4.339, 6.962, -12.388], [-0.922, 3.644, -12.368], [-2.831, 2.305, -12.115], [-2.989, 5.046, -12.055], [1.713, 6.24, -12.049], [-2.152, 7.732, -11.831], [1.419, 3.536, -11.835], [-4.825, 3.63, -11.46], [-4.146, 11.018, -10.622], [-6.409, 5.348, -10.212], [-1.824, 9.623, -9.98], [-1.856, 1.189, -9.917], [-2.06, 6.057, -9.74], [2.124, 4.403, -9.306], [0.06, 5.971, -8.348], [-3.996, 10.145, -8.342], [-4.201, 6.108, -8.358], [0.106, 9.908, -8.332], [0.004, 2.056, -8.275], [-4.056, 4.006, -7.104], [0.061, 7.972, -7.002], [0.045, 0.052, -6.962], [-0.11, 4.059, -6.94], [-3.906, 8.032, -6.953], [-5.982, 4.005, -5.695], [2.008, 4.032, -5.735], [2.042, 8.016, -5.68], [-2.098, 4.015, -5.701], [-1.939, 8.018, -5.681], [-2.006, 10.03, -4.14], [-6.018, 6.018, -4.14], [2.006, 6.018, -4.14], [-2.006, 2.006, -4.14], [-2.006, 6.018, -4.14], [0.0, 10.03, -2.588], [-4.012, 6.018, -2.588], [-4.012, 10.03, -2.588], [0.0, 2.006, -2.588], [0.0, 6.018, -2.588], [-4.012, 4.012, -1.294], [-4.012, 8.024, -1.294], [0.0, 0.0, -1.294], [0.0, 4.012, -1.294], [0.0, 8.024, -1.294], [-6.018, 4.012, 0.0], [2.006, 4.012, 0.0], [2.006, 8.024, 0.0], [-2.006, 4.012, 0.0], [-2.006, 8.024, 0.0], [-2.006, 10.03, 1.552], [-6.018, 6.018, 1.552], [2.006, 6.018, 1.552], [-2.006, 2.006, 1.552], [-2.006, 6.018, 1.552], [0.0, 10.03, 3.104], [-4.012, 6.018, 3.104], [-4.012, 10.03, 3.104], [0.0, 2.006, 3.104], [0.0, 6.018, 3.104], [-4.012, 4.012, 4.398], [-4.012, 8.024, 4.398], [0.0, 0.0, 4.398], [0.0, 4.012, 4.398], [0.0, 8.024, 4.398], [-6.024, 4.038, 5.689], [2.003, 4.064, 5.703], [1.996, 8.02, 5.719], [-1.998, 3.968, 5.696], [-1.993, 7.971, 5.719], [-1.847, 10.019, 7.165], [-6.129, 6.081, 7.215], [-1.948, 5.947, 7.272], [1.955, 6.046, 7.304], [-1.971, 1.985, 7.297], [-4.056, 5.822, 8.713], [-3.917, 10.012, 8.722], [-0.033, 2.099, 8.94], [-0.001, 5.928, 8.958], [-3.966, 2.133, 8.955], [-4.097, 7.915, 9.771], [-5.991, 4.146, 10.092], [-0.122, 8.065, 10.175], [-2.559, 3.825, 10.458], [-0.177, 4.022, 10.455], [3.312, 6.742, 10.858], [-0.546, 1.142, 11.109], [-2.215, 7.888, 11.321], [-3.686, 5.831, 11.313], [1.004, 6.227, 11.436], [-3.532, 1.974, 11.72], [-5.5, 7.98, 11.778], [-1.341, 5.75, 12.31], [0.798, 2.591, 12.384], [-3.603, 9.271, 12.422], [-4.711, 3.904, 12.435], [1.745, 8.193, 12.477], [-7.385, 3.955, 14.041], [-4.117, 6.341, 14.226], [-0.939, 8.664, 14.249], [-1.819, 3.06, 14.221], [1.418, 5.53, 14.308], [1.021, 2.707, 14.639], [-1.361, 5.854, 14.692], [-3.727, 9.186, 14.672], [-4.606, 3.528, 14.686], [1.881, 8.291, 14.735], [-5.358, 7.922, 16.542], [0.235, 7.109, 16.602], [-2.15, 10.345, 16.588], [-0.546, 1.498, 16.574], [-2.97, 4.697, 16.592], [-0.153, 4.281, 16.596], [-2.558, 7.519, 16.569], [3.09, 6.716, 16.598], [-3.371, 1.905, 16.56], [-5.793, 5.128, 16.564], [1.054, 2.698, 18.708], [-1.358, 5.912, 18.699], [-3.755, 9.127, 18.691], [1.856, 8.324, 18.705], [-4.564, 3.507, 18.7], [1.455, 5.506, 18.681], [-0.948, 8.722, 18.699], [-7.365, 3.922, 18.711], [-1.762, 3.1, 18.7], [-4.169, 6.312, 18.674], [-5.363, 7.912, 20.796], [0.258, 7.137, 20.827], [-2.139, 10.326, 20.788], [-0.555, 1.516, 20.834], [-2.97, 4.707, 20.826], [-0.142, 4.308, 20.794], [-2.574, 7.49, 20.803], [3.044, 6.724, 20.794], [-3.354, 1.924, 20.859], [-5.736, 5.119, 20.835]]}, "structure_relaxed_in_r2scan": {"lattice_angstrom": [[4.012, 8.024, 0.0], [-8.024, 4.012, 0.0], [-0.633, -2.799, 37.426]], "species": ["Pt", "Pt", "Pt", "Pt", "Pt", "Y", "Y", "Y", "Y", "Y", "P", "P", "P", "P", "Pt", "Pt", "In", "Pt", "Pt", "P", "Pt", "In", "In", "In", "In", "Y", "P", "P", "P", "P", "P", "Al", "Al", "Al", "Al", "Al", "P", "P", "P", "P", "P", "In", "In", "In", "In", "In", "P", "P", "P", "P", "P", "Al", "Al", "Al", "Al", "Al", "P", "P", "P", "P", "P", "In", "In", "In", "In", "In", "P", "P", "P", "P", "P", "Al", "Al", "Al", "Al", "Al", "P", "P", "P", "P", "P", "In", "In", "In", "In", "In", "P", "P", "P", "P", "P", "Al", "Y", "Al", "Al", "Pt", "Al", "Pt", "P", "Pt", "Pt", "Pt", "Pt", "Al", "P", "P", "P", "P", "Y", "Y", "Y", "Y", "Y", "Pt", "Pt", "Pt", "Pt", "Pt", "Pt", "Pt", "Pt", "Pt", "Pt", "Pt", "Pt", "Pt", "Pt", "Pt", "Pt", "Pt", "Pt", "Pt", "Pt", "Y", "Y", "Y", "Y", "Y", "Pt", "Pt", "Pt", "Pt", "Pt", "Pt", "Pt", "Pt", "Pt", "Pt"], "cartesian_positions_angstrom": [[-7.153, 3.903, -14.658], [-0.76, 8.716, -14.647], [-3.929, 6.31, -14.631], [1.698, 5.531, -14.639], [-1.505, 3.142, -14.605], [1.292, 2.681, -14.565], [-4.374, 3.503, -14.455], [2.103, 8.358, -14.492], [-1.076, 5.947, -14.408], [-3.578, 9.158, -14.338], [-0.022, 8.404, -12.493], [-6.868, 3.71, -12.452], [-4.274, 6.956, -12.432], [-0.889, 3.635, -12.405], [-2.792, 2.292, -12.097], [-2.948, 5.029, -12.061], [1.713, 6.265, -12.052], [-2.101, 7.758, -11.877], [1.471, 3.564, -11.881], [-4.749, 3.62, -11.459], [-4.131, 11.045, -10.625], [-6.383, 5.39, -10.264], [-1.854, 9.613, -9.968], [-1.841, 1.241, -9.88], [-2.067, 6.091, -9.772], [2.072, 4.438, -9.296], [0.03, 5.982, -8.316], [-4.003, 10.126, -8.328], [-4.206, 6.108, -8.354], [0.085, 9.913, -8.307], [0.045, 2.054, -8.273], [-4.064, 4.009, -7.097], [0.042, 7.978, -6.982], [0.042, 0.039, -6.963], [-0.114, 4.059, -6.926], [-3.928, 8.034, -6.951], [-5.992, 4.006, -5.683], [1.998, 4.034, -5.724], [2.037, 8.022, -5.675], [-2.104, 4.01, -5.689], [-1.96, 8.018, -5.669], [-2.006, 10.03, -4.14], [-6.018, 6.018, -4.14], [2.006, 6.018, -4.14], [-2.006, 2.006, -4.14], [-2.006, 6.018, -4.14], [0.0, 10.03, -2.588], [-4.012, 6.018, -2.588], [-4.012, 10.03, -2.588], [0.0, 2.006, -2.588], [0.0, 6.018, -2.588], [-4.012, 4.012, -1.294], [-4.012, 8.024, -1.294], [0.0, 0.0, -1.294], [0.0, 4.012, -1.294], [0.0, 8.024, -1.294], [-6.018, 4.012, 0.0], [2.006, 4.012, 0.0], [2.006, 8.024, 0.0], [-2.006, 4.012, 0.0], [-2.006, 8.024, 0.0], [-2.006, 10.03, 1.552], [-6.018, 6.018, 1.552], [2.006, 6.018, 1.552], [-2.006, 2.006, 1.552], [-2.006, 6.018, 1.552], [0.0, 10.03, 3.104], [-4.012, 6.018, 3.104], [-4.012, 10.03, 3.104], [0.0, 2.006, 3.104], [0.0, 6.018, 3.104], [-4.012, 4.012, 4.398], [-4.012, 8.024, 4.398], [0.0, 0.0, 4.398], [0.0, 4.012, 4.398], [0.0, 8.024, 4.398], [-6.026, 4.061, 5.674], [2.001, 4.059, 5.672], [1.991, 8.006, 5.724], [-1.991, 3.999, 5.711], [-1.983, 7.954, 5.712], [-1.845, 10.025, 7.111], [-6.15, 6.104, 7.215], [-1.932, 5.966, 7.345], [1.936, 6.009, 7.315], [-1.955, 1.986, 7.281], [-4.084, 5.882, 8.694], [-3.895, 10.045, 8.663], [-0.049, 2.06, 8.969], [0.029, 5.772, 8.996], [-3.976, 2.196, 8.882], [-4.083, 7.961, 9.712], [-6.002, 4.166, 9.975], [-0.037, 8.525, 10.524], [-2.67, 3.566, 10.599], [-0.262, 3.917, 10.511], [3.331, 6.636, 10.83], [-0.521, 1.054, 11.114], [-2.234, 7.885, 11.264], [-3.679, 5.782, 11.213], [0.905, 6.369, 11.137], [-3.393, 2.011, 12.435], [-5.529, 8.037, 11.678], [-1.356, 5.703, 12.286], [0.786, 2.624, 12.368], [-3.614, 9.203, 12.407], [-4.726, 3.977, 12.37], [1.83, 8.051, 12.457], [-7.392, 3.952, 14.117], [-4.12, 6.341, 14.232], [-1.045, 8.637, 14.414], [-1.688, 3.161, 14.501], [1.392, 5.558, 14.282], [1.068, 2.721, 14.59], [-1.367, 5.895, 14.676], [-3.787, 9.186, 14.628], [-4.563, 3.496, 14.597], [1.826, 8.357, 14.681], [-5.37, 7.934, 16.531], [0.229, 7.118, 16.598], [-2.172, 10.359, 16.558], [-0.522, 1.495, 16.572], [-2.985, 4.724, 16.6], [-0.11, 4.314, 16.605], [-2.601, 7.524, 16.58], [3.049, 6.75, 16.535], [-3.388, 1.913, 16.578], [-5.769, 5.114, 16.494], [1.056, 2.699, 18.69], [-1.354, 5.918, 18.698], [-3.777, 9.137, 18.672], [1.839, 8.339, 18.698], [-4.571, 3.511, 18.689], [1.459, 5.523, 18.686], [-0.969, 8.728, 18.686], [-7.377, 3.921, 18.68], [-1.761, 3.11, 18.685], [-4.178, 6.323, 18.675], [-5.363, 7.92, 20.797], [0.246, 7.144, 20.831], [-2.15, 10.323, 20.772], [-0.565, 1.52, 20.808], [-2.98, 4.721, 20.811], [-0.159, 4.318, 20.79], [-2.574, 7.508, 20.81], [3.047, 6.723, 20.785], [-3.369, 1.921, 20.836], [-5.752, 5.13, 20.803]]}}], "notes_on_the_results": {"notes": ["in cells 1 and 2 the two interfaces together are rich in the semiconductor's anions, as the search could choose among a face's endings and add atoms; a real contact with fewer to draw on could have another barrier", "in 1 of its 2 cells the two crystals have mixed, so the interface isn't abrupt: the barrier there is that of the mixed layer found, and not of the contact's own crystal and face, and the interface energy includes the heat of that reaction, as far as this thin cell and short search let it go", "the search could add or remove atoms at the chemical potentials given, as if from a reservoir, and the interface energy includes what that gained; had the two crystals been their only source, with pure elements left over or the alloy's proportions shifted, the same cells would give 0.87 J/m², or less if those elements reacted in turn", "along (001) this ordered alloy is a stack of pure planes, and the search tried only three of each face's four endings, so which parent compound's layer meets the contact, and a surplus of up to a plane, may come from that limit or from only a slight preference"]}, "run_times": ["structure search with the learned potential PET-MAD, 2 runs (124 to 148 atoms): 648 to 814 s each on 16 vCPUs (AMD EPYC).", "r²SCAN relaxation in our DFT code, 2 runs (124 to 148 atoms): 111 to 171 s each on 16 vCPUs (AMD EPYC).", "r²SCAN single point in our DFT code (124 atoms): 459 s on 16 vCPUs (AMD EPYC).", "r²SCAN single point in our DFT code (148 atoms): 220 s on 16 vCPUs (AMD EPYC)."]}